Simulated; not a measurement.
{"formula": "RaPo", "space_group": "Fm-3m", "property": "effective masses", "method": {"name": "r²SCAN+rVV10 without spin–orbit coupling or phonons, as the bare bands' conductivity masses, averaged over each edge's carriers at 300 K", "program": "The DFT code and BoltzTraP2 26.3.1", "known_error": "Without spin–orbit coupling, masses in compounds of Tl, Pb, Bi, Po or At can be far off, and in our tests on two lead chalcogenides were about four times the measured ones or more."}, "notes": ["The distance to the next band is the least at one k-point, among the states within 0.1 eV of the edge.", "Spin–orbit coupling on its heavy atoms can change the masses markedly.", "Spin–orbit coupling splits a degenerate valence top, and in our tests on nine cubic crystals made the holes' density-of-states mass 1.8 times lighter.", "The remaining notes are on the crystal's structure and ground state.", "Nearly all the compounds of Po and Ra from which the hull is built are copies of like elements' compounds, so a missing competing phase is likelier than usual.", "Without spin–orbit coupling, the gap in r²SCAN+rVV10 of a compound of Pb, Bi or Po can be far wider than the real one, as it is in PbTe and Bi₂Te₃.", "With spin–orbit coupling a gap in r²SCAN+rVV10 is usually too narrow, so it needn't be nearer the real one than the gap without."], "caution": "Some of these results are doubtful; see the notes after them.", "structure": {"cell": {"a": 7.348}, "sites": [["Ra", "4a", 0, 0, 0], ["Po", "4b", 0.5, 0.5, 0.5]], "relaxed_in": "r²SCAN+rVV10", "starting_structure": "a guess, made by putting other elements into another crystal's structure, with its cell estimated from like compounds, by learned potentials and a fit to DFT's volumes"}, "values": {"electron_mass_mₑ": 0.38, "electron_density_of_states_mass_mₑ": 0.95, "effective_density_of_conduction_states_at_300_K_per_cm3": 2.3e+19, "conduction_bottom_at": "X", "distance_to_the_next_conduction_band_eV": 1.41, "hole_mass_mₑ": 0.69, "hole_density_of_states_mass_mₑ": 1.7, "effective_density_of_valence_states_at_300_K_per_cm3": 5.7e+19, "valence_top_at": "Γ", "distance_to_the_next_valence_band_eV": 0.0}, "ground_state": {"method": "r²SCAN+rVV10", "program": "dft", "energy_above_hull_meV_per_atom": 0, "magnetic_order": "none"}, "notes_on_the_results": {"notes": ["Three bands meet at the valence top, to within 5 meV.", "HSE06 puts the conduction bottom at Γ, so the electrons' masses may differ from these."]}, "run_times": {"this_property": ["r²SCAN+rVV10 single point with band energies, 6 runs (2 atoms, 5×5×5 k-mesh): from 4 s (bands at 29 k-points) to 10 s (bands at 320 k-points) on 4 vCPUs (AMD EPYC), summing to 43 s.", "BoltzTraP2, band interpolation and Boltzmann transport (2 atoms, 4 bands, 426 irreducible k-points): 21 s on 4 vCPUs (AMD EPYC).", "Together these used 4.3 vCPU-minutes."]}}